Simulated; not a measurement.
{"formula": "CaSiO3", "space_group": "P-1", "property": "doping limits", "method": {"name": "r²SCAN supercells of the charged native defects, at one k-point, corrected for their size, and set against HSE06's band edges", "program": "VASP 6.6.1, with our DFT code for the band edges and the permittivity, and pydefect 0.10.1 for the correction", "known_error": "Where two crystals' limits differed by 0.75 eV or more, the one with the lower value had reached the higher measured carrier density in 26 of 26 p-type pairs, mostly against three oxides, and 36 of 47 n-type ones, and in wide gaps the limits can be too hopeful by 0.7 eV or more."}, "notes": ["The limits are from vacancies of Ca, Si and O; interstitial Ca, Si and O; the antisites O on Ca, O on Si, Ca on O, Si on O and Si on Ca. Of the sites of O, only three were calculated. Net charges are in brackets, with any spin. With its electrons paired, each is taken at its usual charges, or, if it has none, at growing charges of both signs, up to one that is too great for it, and beyond 4 only as far as its ions' full charges lead. Unpaired electrons are tried where one of those states has a level for them. A listed state needn't be the defect's stable one anywhere in the gap, and at a high charge may include carriers that the host traps beside it. The supercell has 60 atoms, and its images lie 9.5 Å apart. There, at one mean-value k-point, away from Γ, VASP relaxed 144 defect structures with PBEsol, and then, with r²SCAN, each defect's best at each charge that it held. A relaxation stops, often at its first step in the second functional, once it is predicted to gain under 4 meV more in the first or 8 meV in the second, and that gain is counted. One that runs out of steps may have up to 50 meV left. The size correction (after Kumagai and Oba) uses a static permittivity of 6.8 to 7.3 by axis.", "A limit is the Fermi level at which the first of these native defects costs nothing, and says nothing of whether a dopant dissolves or is shallow.", "The remaining notes are on the crystal's structure and ground state.", "The gap in r²SCAN is typically 20 to 30% too narrow, by our tests."], "caution": "Some of these results are doubtful; see the notes after them.", "structure": {"cell": {"a": 7.075, "b": 7.32, "c": 7.925, "alpha": 103.42, "beta": 95.33, "gamma": 90.05}, "sites": [["Ca", "2i", 0.0289, 0.2509, 0.0054], ["Ca", "2i", 0.2602, 0.9235, 0.6996], ["Ca", "2i", 0.2633, 0.4293, 0.7039], ["Si", "2i", 0.2302, 0.5462, 0.3152], ["Si", "2i", 0.2308, 0.1119, 0.3149], ["Si", "2i", 0.4434, 0.7763, 0.103], ["O", "2i", 0.0346, 0.5634, 0.1983], ["O", "2i", 0.0357, 0.036, 0.1963], ["O", "2i", 0.2348, 0.1266, 0.5183], ["O", "2i", 0.2358, 0.6328, 0.5199], ["O", "2i", 0.2724, 0.3208, 0.2801], ["O", "2i", 0.2998, 0.731, 0.9288], ["O", "2i", 0.3298, 0.2267, 0.9021], ["O", "2i", 0.4063, 0.6293, 0.2296], ["O", "2i", 0.4075, 0.9877, 0.2273]], "relaxed_in": "r²SCAN", "starting_structure": "a measured one from the Crystallography Open Database"}, "values": {"host_band_gap_eV": 6.66, "p_type_limit_above_valence_band_eV": 0.95, "n_type_limit_below_conduction_band_eV": 0.61, "growth_for_these_limits": "the best for each doping", "are_only_lower_bounds": true}, "ground_state": {"method": "r²SCAN", "program": "our DFT code", "energy_above_hull_meV_per_atom": 0, "magnetic_order": "none"}, "notes_on_the_results": {"notes": ["Aligned by the mean electrostatic potential, HSE06's valence-band top lies 0.80 eV below r²SCAN's, and its conduction-band bottom 0.30 eV above r²SCAN's, whose gap is 5.56 eV with the supercell's settings. The chemical potentials are bounded by the crystal's competing phases, calculated in our DFT code with r²SCAN at 0 K, and by O₂ at 1000 K and 1 bar, with free energies from CODATA and the NIST-JANAF tables. Any lower form of its own formula is ignored.", "p-type limit: 0.95 eV, counted from the valence-band top into the gap. With the Fermi level there, interstitial Ca (2+) costs nothing. This is in the growth that favours p-type doping most, with chemical potentials, counted from the elements at 0 K, of −6.22 eV for Ca, −6.86 eV for Si and −1.10 eV for O, in equilibrium with O₂ gas at 1000 K and 1 bar and solid SiO₂ from the Materials Project.", "In that growth, with the Fermi level at the valence-band top, the formation energies, in the order in which the donors would pin it, are −1.90 eV for interstitial Ca (2+), −1.44 eV for the O vacancy (2+), −1.25 eV for Si on Ca (2+), −1.94 eV for interstitial Si (4+), −0.54 eV for the O vacancy (3+, spin 1/2), 0.31 eV for Ca on O (4+), 2.20 eV for Si on O (5+, spin 1/2), 1.85 eV for Si on O (4+), 1.45 eV for interstitial Si (3+, spin 1/2), 2.97 eV for Si on O (6+), 1.86 eV for Ca on O (3+, spin 1/2), 4.86 eV for Si on O (3+, spin 1/2), 3.35 eV for Ca on O (2+), 7.36 eV for O on Si (3+, spin 1/2), 2.90 eV for the O vacancy (+, spin 1/2), 3.16 eV for Si on Ca (+, spin 1/2), 7.04 eV for O on Si (2+), 7.34 eV for Si on O (2+), 5.24 eV for O on Ca (+, spin 1/2), 6.18 eV for O on Si (+, spin 3/2), 8.72 eV for Ca on O (+, spin 1/2) and 11.54 eV for Si on O (+, spin 1/2). Where a defect costs more at a greater charge, by these energies it never takes that charge with the Fermi level in the gap. For a lower form of Ca on O (4+), a lower form of Si on O (6+) and a lower form of Si on O (5+, spin 1/2) there is only a rough estimate from PBEsol, by which each would pin the Fermi level later. Interstitial Ca (2+) has 6 O at 2.19 to 2.57 Å.", "n-type limit: 0.61 eV, counted from the conduction-band bottom into the gap. With the Fermi level there, the Ca vacancy (2−) costs nothing. This is in the growth that favours n-type doping most, with chemical potentials, counted from the elements at 0 K, of −2.19 eV for Ca, 0.00 eV for Si and −4.73 eV for O, in equilibrium with elemental Si and solid Ca₈Si₅O₁₈ from the Materials Project.", "In that growth, with the Fermi level at the conduction-band bottom, the formation energies, in the order in which the acceptors would pin it, are −1.21 eV for the Ca vacancy (2−), −0.75 eV for interstitial O (2−), 0.06 eV for O on Ca (4−), 1.40 eV for Si on O (4−), 0.91 eV for Si on O (2−), 1.44 eV for Si on O (3−, spin 1/2), 2.00 eV for the Si vacancy (4−), 4.33 eV for O on Si (6−), 2.72 eV for O on Ca (3−, spin 1/2), 5.77 eV for O on Si (5−, spin 1/2), 3.94 eV for the Si vacancy (3−, spin 1/2), 6.24 eV for O on Si (4−), 6.47 eV for Ca on O (4−), 2.13 eV for Si on O (−, spin 1/2), 5.00 eV for O on Ca (2−), 5.07 eV for Ca on O (2−), 8.09 eV for O on Si (3−, spin 1/2), 2.91 eV for interstitial O (−, spin 1/2), 4.35 eV for the Ca vacancy (−, spin 1/2), 9.99 eV for O on Si (2−), 5.17 eV for Ca on O (−, spin 1/2), 9.14 eV for O on Ca (−, spin 1/2) and 13.43 eV for O on Si (−, spin 1/2). Where a defect costs more at a greater charge, by these energies it never takes that charge with the Fermi level in the gap. For a lower form of O on Si (6−) and a lower form of Ca on O (4−) there is only a rough estimate from PBEsol, by which each would pin the Fermi level later. Around the Ca vacancy (2−), its 7 nearest O (at first 2.34 to 2.60 Å away) move by up to 0.3 Å outwards.", "HSE06 often falls short in a gap this wide. DD-RSH-CAM, a hybrid whose exact exchange follows the crystal's screening in r²SCAN, puts the band edges 9.1 eV apart, by our DFT code and without spin–orbit coupling. In oxides that is often 0.5 eV or more too wide. With its edges in place of HSE06's, the same defects would give a p-type limit of 2.67 eV and an n-type limit of 1.27 eV. That can't be trusted across so large a difference, but the limits from HSE06 are probably too hopeful.", "O on Ca (2+) and O on Si (4+) are left out, since each doesn't hold that charge here, and takes electrons from the valence band or from distant atoms. Ca on O (3−) is left out, since it doesn't hold that charge here, and gives electrons to the conduction band or to distant atoms. Whether a defect holds a charge was tested only in PBEsol or r²SCAN, so a state that is left out might be held with the Fermi level between r²SCAN's band edge and HSE06's. A hole or an electron in a wide orbital that is made of a band's own states is taken to move with that band's edge from r²SCAN to HSE06. The formation energies above include that change, which is 0.80 eV for the O vacancy (3+, spin 1/2), 0.80 eV for O on Si (3+, spin 1/2) and 0.80 eV for the Ca vacancy (−, spin 1/2).", "A self-trapped hole in the perfect crystal, which isn't counted here, costs nothing with the Fermi level 1.13 eV above the valence-band top, so by this method it pins the Fermi level there first."]}, "run_times": {"this_property": ["Our DFT code, r²SCAN single point (30 atoms, 24 k-points): 17 s on 4 vCPUs (AMD EPYC).", "Our DFT code, HSE06 single point with band energies (30 atoms, 18 k-points, bands at 1 k-point): 2.3 min on 16 vCPUs (AMD EPYC).", "Our DFT code, r²SCAN single point with band energies (30 atoms, 48 k-points, bands at 4 k-points): 10 s on 16 vCPUs (AMD EPYC).", "Our DFT code, r²SCAN DFPT Γ-point phonons, permittivity and Born charges with their ground state (30 atoms, 24 k-points, further k-points of its own for the field's response): 79 s on 16 vCPUs (Intel Xeon).", "pydefect, finite-size charge corrections, 190 runs: 1 to 7 s each on 4 vCPUs, summing to 7.2 min.", "Our DFT code, r²SCAN DFPT permittivity and Born charges with their ground state (30 atoms, 24 k-points, further k-points of its own for the field's response): 25 s on 16 vCPUs (AMD EPYC).", "Our DFT code, RPA@r²SCAN dielectric matrix at one q-point with its ground state (30 atoms, 2 k-points, 1,658 empty bands, 150 eV screening cutoff): 55 s on 16 vCPUs (AMD EPYC).", "Our DFT code, DD-RSH-CAM single point (30 atoms, 18 k-points): 3.3 min on 16 vCPUs (AMD EPYC).", "Our DFT code, DD-RSH-CAM's screened stand-in single point with band energies (30 atoms, 18 k-points, bands at 1 k-point): 3.1 min on 16 vCPUs (AMD EPYC).", "Its runs, timed or not, include those on the perfect crystal, and any on an element, but not those behind its hull of competing phases."]}}